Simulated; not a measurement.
{"formula": "SrMgZn2In", "space_group": "Imm2", "property": "electric field gradients and quadrupole couplings", "method": {"name": "r²SCAN", "program": "dft", "known_error": "In our tests on 74 crystals, 83 quadrupole couplings of various elements lay typically 10% from the measured ones, and within 25% four times in five, though small ones can be far off."}, "notes": ["The gradients are for atoms at rest. Vzz is the tensor's principal value of largest size. A coupling is the size of eQVzz/h, for the isotope's tabulated quadrupole moment Q (Stone, IAEA, INDC(NDS)-0833, 2021). A site's number counts its element's sites in the structure's order.", "Spin–orbit coupling is left out, which can move the gradients at and beside In. In our tests it moved some heavy elements' by next to nothing, and Bi's in Bi₂Se₃ by over half."], "caution": "Some of these results are doubtful; see the notes after them.", "structure": {"cell": {"a": 4.141, "b": 4.614, "c": 12.389}, "sites": [["Sr", "2a", 0, 0, 0], ["Mg", "2b", 0, 0.5, 0.2387], ["Zn", "2a", 0, 0, 0.599], ["Zn", "2b", 0, 0.5, 0.7171], ["In", "2a", 0, 0, 0.3771]], "relaxed_in": "r²SCAN", "starting_structure": "a calculated one from the Alexandria database"}, "values": {"sites": {"Sr": {"Vzz_1e21_V_per_m2": 2.66, "asymmetry": 0.32, "isotope": "87Sr", "quadrupole_coupling_size_MHz": 19.6, "highest_NQR_line_MHz": 3.24}, "Mg": {"Vzz_1e21_V_per_m2": 1.02, "asymmetry": 0.66, "isotope": "25Mg", "quadrupole_coupling_size_MHz": 4.93, "highest_NQR_line_MHz": 1.38}, "Zn1": {"Vzz_1e21_V_per_m2": 2.95, "asymmetry": 0.04, "isotope": "67Zn", "quadrupole_coupling_size_MHz": 8.72, "highest_NQR_line_MHz": 2.61}, "Zn2": {"Vzz_1e21_V_per_m2": 2.84, "asymmetry": 0.04, "isotope": "67Zn", "quadrupole_coupling_size_MHz": 8.39, "highest_NQR_line_MHz": 2.52}, "In": {"Vzz_1e21_V_per_m2": 10.7, "asymmetry": 0.02, "Vzz_axis": "along a", "isotope": "115In", "quadrupole_coupling_size_MHz": 200, "highest_NQR_line_MHz": 33.4}}}, "ground_state": {"method": "r²SCAN", "program": "dft", "energy_above_hull_meV_per_atom": 69, "magnetic_order": "none"}, "notes_on_the_results": {"notes": ["By Löwdin's projections, In's p orbital along the axis of Vzz holds 0.88 electrons, and the two across it 1.09 each on average. These counts move charge from anions to cations, so they compare only between sites with like neighbours, and to about 0.03 electron. In our tests such counts followed large changes of a gradient, but not always those of about 10%.", "At Sr, Mg, Zn1 and Zn2, a coarser mesh of k-points may change the gradient by up to a quarter, or by 0.04 × 10²¹ V/m² where it is small."]}, "run_times": {"this_property": ["r²SCAN single point with electric field gradients (5 atoms, 3,600 k-points): 20 s on 16 vCPUs (AMD EPYC).", "r²SCAN single point with electric field gradients (5 atoms, 1,728 k-points): 43 s on 4 vCPUs (AMD EPYC).", "r²SCAN single point (5 atoms, 768 k-points): 26 s on 4 vCPUs (AMD EPYC).", "Together these used 9.9 vCPU-minutes."]}}